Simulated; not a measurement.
{"formula": "Sr2Ag3AuZn4", "space_group": "P-4m2", "property": "plasma frequency and Fermi velocity", "method": {"name": "r²SCAN", "program": "The DFT code and BoltzTraP2 26.3.1", "known_error": "In our tests on 28 metals, its plasma frequencies missed the measured ones by 13% in the median and were mostly too high, most of all in the magnets Fe and FeSn, at 1.7 and 2.6 times the measured."}, "notes": ["BoltzTraP2 interpolated the bands from 600 irreducible k-points. The sums over the Fermi surface are at 300 K, without spin–orbit coupling. The plasma frequency is Drude's, unscreened. All electrons are taken to have one mean free path λ, which isn't calculated. Correlations that make electrons heavier are left out."], "structure": {"cell": {"a": 4.637, "c": 10.047}, "sites": [["Sr", "2g", 0, 0.5, 0.2456], ["Ag", "1a", 0, 0, 0], ["Ag", "2g", 0, 0.5, 0.6235], ["Au", "1b", 0.5, 0.5, 0], ["Zn", "1c", 0.5, 0.5, 0.5], ["Zn", "1d", 0, 0, 0.5], ["Zn", "2g", 0, 0.5, 0.8799]], "relaxed_in": "r²SCAN", "starting_structure": "a calculated one from the Alexandria database"}, "values": {"plasma_frequency_eV": 5.39, "rms_fermi_velocity_1e5_m_per_s": 7.47, "resistivity_times_mean_free_path_1e-16_ohm_m2": 13.4, "lowest_plasma_frequency_eV": 4.31, "highest_plasma_frequency_eV": 5.86, "resistivity_times_mean_free_path_along_best_axis_1e-16_ohm_m2": 11.2, "resistivity_times_mean_free_path_along_worst_axis_1e-16_ohm_m2": 22.3}, "ground_state": {"method": "r²SCAN", "program": "dft", "energy_above_hull_meV_per_atom": 50, "magnetic_order": "none"}, "notes_on_the_results": {"notes": ["The plasma frequency is 5.86 eV in the ab plane and 4.31 along c, with a root mean square of 5.39. On their own k-mesh, these sums have 0.43 states per eV and atom at the Fermi level.", "The resistivity times λ is 11.2 × 10⁻¹⁶ Ω m² in the ab plane and 22.3 along c, with a harmonic mean of 13.4."]}, "run_times": {"this_property": ["r²SCAN single point with band energies (10 atoms, 196 k-points, bands at 50 k-points): 28 s on 4 vCPUs (AMD EPYC).", "r²SCAN single point with band energies, 6 runs (10 atoms, 196 k-points): from 18 s (bands at 105 k-points) to 43 s (bands at 320 k-points) on 16 vCPUs (AMD EPYC), summing to 3.1 min.", "BoltzTraP2, band interpolation and Boltzmann transport, 4 runs (10 atoms, 10 bands): from 10 s (252 irreducible k-points) to 13 s (600 irreducible k-points) on 4 vCPUs (AMD EPYC), summing to 49 s.", "Together these used 55 vCPU-minutes."]}}